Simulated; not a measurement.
{"material": "amorphous In₃₅Zn₂₆W₂₀Sn₁₉ oxide", "nominal_atomic_percent": {"In": 12.66, "O": 63.83, "Sn": 6.87, "W": 7.23, "Zn": 9.4}, "how_its_cells_were_made": "The learned potential PET-MAD-S 1.6 cooled 6 melts of about 100 atoms (starting temperature 2800 to 4100 K) at 62 to 89 K/ps, with its pressure corrected to DFT's, to 45% of their starting temperature, and then to 300 K in a few ps. VASP, in r²SCAN+rVV10 without spin, then relaxed each glass's atoms and volume at 0 K. Springs kept the hot anions from pairing. So fast a quench leaves more disorder than a real glass has, and the composition may really crystallise or unmix.", "cell": "Number 4 of 6. One cell's values scatter about the glass's.", "atoms_in_the_cell": {"In": 12, "O": 63, "Sn": 6, "W": 8, "Zn": 9}, "structure": {"method": "A learned potential's quench, last relaxed in r²SCAN+rVV10 by our DFT code.", "cubic_cell_side_angstrom": 10.831, "positions_angstrom": {"In": [[4.62, 0.57, 10.75], [10.29, 6.89, 5.53], [8.49, 4.68, 0.92], [5.96, 2.32, 2.61], [9.21, 6.09, 8.53], [8.67, 9.6, 0.05], [7.27, 8.59, 6.37], [0.93, 10.65, 0.17], [9.13, 1.67, 2.59], [10.11, 3.77, 5.34], [1.64, 1.74, 3.67], [10.53, 8.92, 8.12]], "O": [[10.15, 5.2, 6.87], [5.95, 3.99, 3.95], [4.3, 5.7, 9.96], [3.2, 5.99, 5.59], [6.46, 8.26, 2.16], [7.36, 5.87, 2.18], [7.83, 3.03, 1.85], [1.89, 6.11, 2.31], [3.11, 8.62, 3.94], [3.98, 7.74, 0.91], [2.01, 4.49, 8.15], [0.3, 2.6, 9.3], [1.37, 8.75, 9.48], [5.77, 0.9, 6.53], [2.26, 3.77, 3.47], [1.56, 0.09, 2.22], [4.31, 3.28, 5.92], [5.64, 9.53, 4.52], [0.03, 5.36, 4.2], [0.25, 10.35, 6.65], [10.09, 10.43, 9.51], [8.06, 4.98, 5.02], [5.4, 1.1, 8.9], [10.71, 3.02, 3.1], [10.32, 0.37, 3.79], [5.54, 7.65, 6.84], [10.13, 5.71, 1.67], [5.03, 2.41, 0.7], [4.65, 9.36, 9.69], [6.84, 2.87, 7.25], [0.99, 7.66, 6.84], [4.16, 1.52, 3.36], [8.3, 10.03, 5.26], [0.42, 5.65, 9.83], [8.78, 1.07, 7.4], [9.88, 0.75, 0.82], [3.42, 7.41, 8.37], [8.98, 9.21, 2.16], [6.43, 4.45, 10.8], [6.68, 10.12, 0.2], [7.25, 0.63, 2.87], [0.26, 8.39, 4.32], [9.05, 7.75, 7.1], [0.85, 8.57, 1.25], [7.21, 9.85, 8.14], [4.28, 4.84, 1.76], [2.94, 9.88, 7.26], [2.92, 3.43, 10.4], [8.87, 4.36, 9.71], [0.48, 2.07, 5.71], [2.7, 0.03, 10.0], [5.28, 6.42, 4.03], [8.67, 2.26, 4.88], [4.54, 10.15, 1.61], [6.34, 7.51, 10.23], [3.02, 1.75, 7.75], [4.95, 3.62, 8.69], [7.02, 5.66, 8.19], [9.45, 7.77, 9.92], [0.93, 3.91, 0.87], [7.67, 1.81, 9.49], [2.42, 0.17, 4.89], [7.76, 7.55, 4.44]], "Sn": [[7.07, 3.79, 9.01], [7.39, 9.57, 3.46], [5.38, 6.75, 8.62], [0.04, 9.57, 2.81], [9.71, 0.65, 5.67], [4.03, 10.42, 3.65]], "W": [[6.97, 5.91, 3.88], [7.04, 0.78, 7.93], [4.54, 4.23, 0.19], [5.54, 8.59, 0.68], [4.62, 2.36, 7.38], [0.82, 4.72, 2.53], [3.02, 9.15, 8.86], [1.28, 4.03, 9.71]], "Zn": [[2.16, 6.11, 7.13], [10.81, 7.04, 0.36], [3.85, 4.58, 4.42], [2.61, 7.86, 2.23], [9.58, 1.55, 9.8], [7.05, 3.23, 5.37], [1.68, 9.11, 5.52], [1.74, 0.86, 6.68], [4.25, 7.55, 5.25]]}}, "density": {"method": "The volume that VASP's r²SCAN+rVV10 gave after the learned potential's quench.", "known_error": "It was 4% from the measured density (root mean square) in 45 oxide glasses and dense films.", "g_per_cm3": 6.74}, "thermal_conductivity": {"method": "Calculated by the harmonic theory of Allen and Feldman, in r²SCAN+rVV10 without spin, by our plane-wave PAW DFT code. That relaxed the cell's atoms again at its volume, to 0.003 eV/Å, and found its force constants by perturbation theory, at 500 eV and Γ. They were interpolated to 4×4×4 wavevectors, with the long-ranged forces of the Born charges. A mode's diffusivity sums its couplings to the others by the heat flux, and we gave that sum's delta function a Gaussian's standard deviation of 1 meV, which is four spacings of the lower half of the modes. The modes have Bose–Einstein statistics, and the structure is frozen at every temperature. Anharmonicity, the long free paths of sound waves, any electrons' heat and a film's interfaces are left out.", "known_error": "It usually reads low, and it failed its check on films. For about 55 bulk oxide glasses at room temperature, it gave a median 0.8 of the measured value, and 0.65 to 1.1 for eight in ten. About a quarter of those were measured as diffusivities, which we multiplied by our own heat capacities. For 19 oxide and nitride films the median was 0.8 too, but that range was 0.5 to 1.6, and it predicted the changes between one laboratory's films no better than assuming none. In–Zn and In–Ga–Zn oxides read 0.45 to 0.75, and no oxide of Hf or Zr could be checked. Other temperatures are nearly unchecked, and the cold values can be much lower still, as Si₃N₄'s was at 100 K.", "cautions": ["Some of these results are doubtful; see the notes after them."], "at_300_k_w_per_m_k": 0.689, "along_x_y_and_z_at_300_k_w_per_m_k": [0.693, 0.714, 0.659], "by_temperature_w_per_m_k": {"100 K": 0.401, "150 K": 0.517, "200 K": 0.596, "250 K": 0.65, "300 K": 0.689, "400 K": 0.736, "500 K": 0.763, "600 K": 0.779}, "notes_on_the_results": {"cautions": ["In this cell, some interpolated modes away from Γ are imaginary, and are left out."]}}, "dielectric_response": {"method": "Perturbation theory in r²SCAN+rVV10 by our DFT code, on a shifted 2×2×2 mesh, with the ions' part from the harmonic modes at Γ. One soft mode can dominate that part in a cell.", "known_error": "These weren't themselves checked against measurements. In 356 oxide cells both constants were a median 2% above those of a method in VASP, whose static constant erred by about 25% against measured oxides. That one was 1.6 to 1.8 times too high for five of nine films with much La or Zr, and only 0.4 to 0.6 of the four highest measured constants, those of Nb₂O₅, SrTa₂O₆, LaLuO₃ and a bismuth borate.", "electronic_dielectric_constant": 4.34, "static_dielectric_constant": 18.3, "mean_born_charges_e": {"In": 3.41, "O": -2.1, "Sn": 4.11, "W": 5.7, "Zn": 2.37}}, "run_times": ["r²SCAN+rVV10 relaxation, perturbation theory with a field and Allen–Feldman sums in our DFT code (98 atoms): 495 s on 16 vCPUs (AMD EPYC)."]}